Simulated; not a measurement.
{"formula": "BaZnGeSe4", "space_group": "Ama2", "property": "effective masses", "method": {"name": "r²SCAN+rVV10 without spin–orbit coupling or phonons, as the bare bands' conductivity masses, averaged over each edge's carriers at 300 K", "program": "The DFT code and BoltzTraP2 26.3.1", "known_error": "In our tests against HSE06 with spin–orbit coupling, r²SCAN's mean masses were 8% off for the electrons of 12 semiconductors and 13% off for the holes of nine, which were mostly too light."}, "notes": ["A carrier's mass is the harmonic mean over directions.", "The distance to the next band is the least at one k-point, among the states within 0.1 eV of the edge.", "Coordinates of k are in the reciprocal axes of the conventional cell.", "The remaining notes are on the crystal's structure and ground state.", "The gap in r²SCAN+rVV10 is typically 20 to 30% too narrow, by our tests."], "structure": {"cell": {"a": 11.321, "b": 11.262, "c": 6.266}, "sites": [["Ba", "4a", 0, 0, 0], ["Zn", "4b", 0.25, 0.2455, 0.4927], ["Ge", "4b", 0.25, 0.2602, 0.9944], ["Se", "4b", 0.25, 0.0908, 0.7664], ["Se", "4b", 0.25, 0.4178, 0.7475], ["Se", "8c", 0.0867, 0.2548, 0.2306]], "relaxed_in": "r²SCAN+rVV10", "starting_structure": "a calculated one from the Open Quantum Materials Database"}, "values": {"electron_mass_mₑ": 0.43, "electron_masses_by_direction_mₑ": {"along a": 0.41, "along b": 0.42, "along c": 0.46}, "electron_density_of_states_mass_mₑ": 0.42, "effective_density_of_conduction_states_at_300_K_per_cm3": 6.8e+18, "conduction_bottom_at": "zone-boundary point k = (0, 1, 0)", "distance_to_the_next_conduction_band_eV": 0.86, "hole_mass_mₑ": 1.1, "hole_masses_by_direction_mₑ": {"along b": 0.98, "along a": 1.1, "along c": 1.2}, "hole_density_of_states_mass_mₑ": 2.4, "effective_density_of_valence_states_at_300_K_per_cm3": 9.6e+19, "valence_top_at": "Γ", "distance_to_the_next_valence_band_eV": 0.0}, "ground_state": {"method": "r²SCAN+rVV10", "program": "dft", "energy_above_hull_meV_per_atom": 0, "magnetic_order": "none"}, "run_times": {"this_property": ["r²SCAN+rVV10 single point with band energies, 6 runs (14 atoms, 24 k-points): from 15 s (bands at 34 k-points) to 56 s (bands at 320 k-points) on 16 vCPUs (AMD EPYC), summing to 4.1 min.", "BoltzTraP2, band interpolation and Boltzmann transport (14 atoms, 6 bands, 560 irreducible k-points): 12 s on 4 vCPUs (Intel Xeon).", "Together these used 67 vCPU-minutes."]}}